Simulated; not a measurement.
{"formula": "TlCaGeBr5", "space_group": "C2/c", "property": "relaxed structure and formation energy", "method": {"name": "r²SCAN+rVV10", "program": "our DFT code"}, "notes": ["A learned potential took the relaxation's first steps, and DFT finished it. No distortion of lower symmetry was looked for, except any that an order of spins or orbitals brings, so the crystal may be unstable against one.", "The values with spin–orbit coupling rest on a further run, with no atom moved. All the others leave it out. In our tests on six compounds, our DFT code and VASP differed by 0.01 eV per atom on average in the coupling's effect on the formation energy.", "The hull is built from a list of measured and predicted phases of these elements, in the same method. Most of those were relaxed by a learned potential and then loosely by DFT, which in a few left the potential's cell as it was.", "Without spin–orbit coupling, which lowers free atoms of Tl, Pb, Bi and Po, the cohesive energy is too high.", "A label such as Br1 counts that element's sites, in the structure's order.", "Our list of phases has no other structure of this formula, so none was compared.", "Without spin–orbit coupling, the gap in r²SCAN+rVV10 of a halide of Tl or Pb is typically about 10% too narrow.", "With spin–orbit coupling a gap in r²SCAN+rVV10 is usually too narrow, so it needn't be nearer the real one than the gap without."], "values": {"formation_energy_eV_per_atom": -1.265, "energy_above_hull_meV_per_atom": 66, "cohesive_energy_eV_per_atom": 3.27, "band_gap_eV": 3.41, "gap_is_direct": false, "least_direct_gap_eV": 3.46, "density_g_per_cm3": 4.35, "volume_Å3_per_atom": 34.19, "magnetic_order": "none", "formation_energy_with_spin_orbit_eV_per_atom": -1.24, "band_gap_with_spin_orbit_eV": 3.26, "least_direct_gap_with_spin_orbit_eV": 3.33, "dimensions_of_bonding": 3, "is_polar": false, "nearest_neighbours_Å": {"Ge–Br": 2.55, "Ca–Br": 2.85, "Tl–Br": 3.22}, "neighbours": {"Tl": "7 Br at 3.22 to 3.47 Å", "Ca": "6 Br (2 at 2.85, 2 at 2.89 and 2 at 2.95 Å) [CaBr₆ octahedron, angles 78 to 102°]", "Ge": "4 Br (2 at 2.55 and 2 at 2.79 Å) [GeBr₄, with angles of 90, 94, 97 and 169°]", "Br1": "2 Ca at 2.85 Å (159° apart) and 1 Tl at 3.22 Å", "Br2": "1 Ge at 2.55 Å, 1 Ca at 2.95 Å and 1 Tl at 3.47 Å", "Br3": "1 Ge at 2.79 Å, 1 Ca at 2.89 Å and 2 Tl at 3.32 and 3.40 Å"}, "lowest_mixture_of_other_formulas": [{"formula": "TlGeBr3", "space_group": "P2_12_12_1", "share_of_atoms": 0.625, "formation_energy_eV_per_atom": -0.75, "structure_is_by_analogy": true}, {"formula": "CaBr2", "space_group": "R-3m", "share_of_atoms": 0.375, "formation_energy_eV_per_atom": -2.298, "structure_is_from": "Alexandria"}], "energy_above_that_mixture_meV_per_atom": 66}, "structure": {"cell": {"a": 10.219, "b": 11.342, "c": 10.321, "beta": 113.86}, "sites": [["Tl", "4e", 0, 0.0797, 0.25], ["Ca", "4c", 0.25, 0.25, 0], ["Ge", "4e", 0, 0.4914, 0.25], ["Br", "4e", 0, 0.7959, 0.25], ["Br", "8f", 0.021, 0.338, 0.0793], ["Br", "8f", 0.2079, 0.0149, 0.083]], "relaxed_in": "r²SCAN+rVV10", "before_relaxation": {"source": "a calculated one from the Alexandria database", "space_group": "C2/c", "cell": {"a": 10.406, "b": 11.624, "c": 10.76, "beta": 114.32}, "sites": [["Tl", "4e", 0, 0.0682, 0.25], ["Ca", "4c", 0.25, 0.25, 0], ["Ge", "4e", 0, 0.4836, 0.25], ["Br", "4e", 0, 0.7842, 0.25], ["Br", "8f", 0.0298, 0.3316, 0.0899], ["Br", "8f", 0.211, 0.0187, 0.0792]]}}, "notes_on_the_results": {"notes": ["Through its 7 Br, Tl shares edges with 2 Tl, 4 Ca and 1 Ge, and corners with 4 Ge. Through its 6 Br, Ca shares edges with 4 Tl, and corners with 2 Ca (Ca–Br–Ca 159°) and 4 Ge. Through its 4 Br, Ge shares an edge with 1 Tl, and corners with 4 Tl and 4 Ca.", "The formation energy is relative to hcp Tl, fcc Ca, diamond Ge and solid Br₂.", "The CaBr₂ in the mixture lies 7 meV per atom below a measured form, which is in space group Pnnm (COD 4031227).", "No moments survive from a start with parallel spins.", "The band gap is indirect, from a point near k = (0.67, 0, −0.53) to Γ. The least direct gap lies at a point near k = (0.29, 0.1, −0.46). Here k is in the reciprocal axes of the conventional cell."], "on_the_method": {"known_error": "On compounds with a large volume per atom in our tests, it missed measured formation enthalpies by 0.06 eV per atom and volumes by 1.7% on average. Its competing phases and elements may have used any of our builds. Put on one zero, their energies agreed within 0.13 meV per atom in nine of ten, but about one magnetic run in fifty ended in another state."}}, "run_times": {"relaxation_and_ground_state": ["The learned potential PET-MAD, first guess at the structure, which DFT may not use (16 atoms): 18 s on 4 vCPUs (Intel Xeon).", "Our DFT code, r²SCAN+rVV10 single point (16 atoms, 18 k-points, spin-polarised): 6 s on 16 vCPUs (AMD EPYC).", "Our DFT code, r²SCAN+rVV10 single point (16 atoms, 16 k-points): 20 s on 4 vCPUs (Intel Xeon).", "Our DFT code, r²SCAN+rVV10 relaxation, 2 runs (16 atoms): 10 s (18 k-points, 8 steps) and 14 s (96 k-points, 2 steps) on 16 vCPUs.", "Our DFT code, r²SCAN+rVV10 single point with band energies, 3 runs (16 atoms, 18 k-points): from 11 s (bands at 49 k-points) to 21 s (bands at 61 k-points) on 16 vCPUs (Intel Xeon), summing to 52 s.", "Our DFT code, r²SCAN+rVV10+SOC single point with band energies, 2 runs (16 atoms, 16 k-points): 29 s (bands at 13 k-points) and 29 s (with a search for the band edges over many further k-points) on 16 vCPUs (Intel Xeon).", "Together these used 40 vCPU-minutes."]}}